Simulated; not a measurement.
{"formula": "Cs2MgHg2Te4", "space_group": "C2/m", "property": "relaxed structure and formation energy", "method": {"name": "r²SCAN+rVV10", "program": "dft"}, "notes": ["A learned potential took the relaxation's first steps, and DFT finished it. No distortion of lower symmetry was looked for, except any that an order of spins or orbitals brings, so the crystal may be unstable against one.", "The values with spin–orbit coupling rest on a further run, with no atom moved. All the others leave it out.", "The hull is built from a list of measured and predicted phases of these elements, in the same method. Most of those were relaxed by a learned potential and then loosely by DFT, which in a few left the potential's cell as it was.", "A label such as Te1 counts that element's sites, in the structure's order.", "Our list of phases has no other structure of this formula, so none was compared.", "Without spin–orbit coupling, a narrow gap in r²SCAN+rVV10 of a compound of Sb, Te, Hg or Tl can be too wide as well as too narrow.", "With spin–orbit coupling a gap in r²SCAN+rVV10 is usually too narrow, so it needn't be nearer the real one than the gap without."], "values": {"formation_energy_eV_per_atom": -0.789, "energy_above_hull_meV_per_atom": 39, "cohesive_energy_eV_per_atom": 2.44, "band_gap_eV": 1.05, "gap_is_direct": false, "least_direct_gap_eV": 1.08, "density_g_per_cm3": 6.17, "volume_Å3_per_atom": 35.91, "magnetic_order": "none", "formation_energy_with_spin_orbit_eV_per_atom": -0.793, "band_gap_with_spin_orbit_eV": 0.84, "least_direct_gap_with_spin_orbit_eV": 0.91, "dimensions_of_bonding": 3, "is_polar": false, "nearest_neighbours_Å": {"Hg–Te": 2.77, "Mg–Te": 2.98, "Cs–Te": 3.85}, "neighbours": {"Cs": "7 Te (2 at 3.85, 4 at 3.88 and 1 at 3.89 Å)", "Mg": "6 Te (4 at 2.98 and 2 at 3.42 Å) [MgTe₆ octahedron, uneven bonds, angles 83 to 97°]", "Hg": "4 Te (1 at 2.77, 2 at 2.88 and 1 at 2.97 Å) [HgTe₄ tetrahedron, angles 101 to 120°]", "Te1": "3 Hg (2 at 2.88 and 1 at 2.97 Å), 1 Mg at 3.42 Å and 3 Cs (2 at 3.85 and 1 at 3.89 Å)", "Te2": "1 Hg at 2.77 Å, 2 Mg at 2.98 Å and 4 Cs at 3.88 Å"}, "shortest_distances_of_other_pairs_Å": {"Hg–Hg": 3.58, "Mg–Hg": 3.74}, "lowest_mixture_of_other_formulas": [{"formula": "Cs2Hg3Te4", "space_group": "Ibam", "share_of_atoms": 0.667, "formation_energy_eV_per_atom": -0.629, "structure_is_by_analogy": true}, {"formula": "Cs2Mg3Te4", "space_group": "Ibam", "share_of_atoms": 0.333, "formation_energy_eV_per_atom": -1.228, "structure_is_from": "OQMD"}], "energy_above_that_mixture_meV_per_atom": 39}, "structure": {"cell": {"a": 17.444, "b": 4.458, "c": 8.702, "beta": 107.25}, "sites": [["Cs", "4i", 0.1261, 0, 0.5626], ["Mg", "2a", 0, 0, 0], ["Hg", "4i", 0.3338, 0, 0.0333], ["Te", "4i", 0.2026, 0, 0.1858], ["Te", "4i", 0.4929, 0, 0.2223]], "relaxed_in": "r²SCAN+rVV10", "before_relaxation": {"source": "a calculated one from the Alexandria database", "space_group": "C2/m", "cell": {"a": 17.984, "b": 4.513, "c": 8.826, "beta": 106.75}, "sites": [["Cs", "4i", 0.1257, 0, 0.5593], ["Mg", "2a", 0, 0, 0], ["Hg", "4i", 0.3355, 0, 0.0277], ["Te", "4i", 0.2062, 0, 0.1861], ["Te", "4i", 0.491, 0, 0.2187]]}}, "notes_on_the_results": {"notes": ["Through its 6 Te, Mg shares edges with 2 Mg and 4 Hg, and corners with 2 Hg. Through its 4 Te, Hg shares edges with 2 Mg and 2 Hg, and corners with 1 Mg and 2 Hg (Hg–Te–Hg 101°). That count leaves out Cs.", "The formation energy is relative to bcc Cs, hcp Mg, solid Hg and trigonal Te.", "No moments survive from a start with parallel spins.", "The band gap is indirect, from Γ to a point near k = (0.35, 0, −0.31). At their nearest, the two edges' k-points lie 0.23 Å⁻¹ apart. The least direct gap lies at a point near k = (0.25, 0, −0.27). Here k is in the reciprocal axes of the conventional cell."], "on_the_method": {"known_error": "On compounds with a large volume per atom in our tests, it missed measured formation enthalpies by 0.06 eV per atom and volumes by 1.7% on average. Its competing phases and elements may have used any of our builds. Put on one zero, their energies agreed within 0.13 meV per atom in nine of ten, but about one magnetic run in fifty ended in another state."}}, "run_times": {"relaxation_and_ground_state": ["The learned potential PET-MAD, first guess at the structure, which DFT may not use (9 atoms): 12 s on 4 vCPUs (AMD EPYC).", "r²SCAN+rVV10 single point, 2 runs (9 atoms): 14 s (24 k-points) and 29 s (36 k-points, spin-polarised) on 4 vCPUs (Intel Xeon).", "r²SCAN+rVV10 relaxation, 2 runs (9 atoms): 10 s (135 k-points, 2 steps) and 13 s (36 k-points, 8 steps) on 16 vCPUs (Intel Xeon).", "r²SCAN+rVV10 single point with band energies (9 atoms, 36 k-points, bands at 65 k-points): 13 s on 16 vCPUs (Intel Xeon).", "r²SCAN+rVV10 single point with band energies (9 atoms, 36 k-points, bands at 20 k-points): 25 s on 4 vCPUs (Intel Xeon).", "r²SCAN+rVV10+SOC single point with band energies, 2 runs (9 atoms, 24 k-points): 7 s (bands at 11 k-points) and 27 s (with a search for the band edges over many further k-points) on 16 vCPUs.", "Together these used 24 vCPU-minutes."]}}